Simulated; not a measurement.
{"formula": "C8H14CoO12", "space_group": "P-1", "property": "magnetic ground state among collinear orders", "method": {"name": "r²SCAN+U+rVV10 (U = 2.3 eV on Co)", "program": "dft", "known_error": "On oxides and halides with a U in our tests, it told rightly whether a magnet has a net moment or is an antiferromagnet in 158 of 184, missed measured ordered moments by 0.3 μB on average, and gave an order to 10 of 11 that really have none. Its competing phases and elements may have used any of our builds. Put on one zero, their energies agreed within 0.13 meV per atom in nine of ten, but about one magnetic run in fifty ended in another state."}, "notes": ["The moments are spins alone, and a site's is that within a sphere whose radius is about 0.4 of its atom's shortest bond.", "In our tests on oxides, the gap in r²SCAN with a U missed measured ones by 0.5 eV on average, and was about as often too wide as too narrow."], "caution": "Some of these results are doubtful; see the notes after them.", "structure": {"cell": {"a": 5.053, "b": 7.164, "c": 9.045, "alpha": 107.29, "beta": 106.59, "gamma": 90.17}, "sites": [["Co", "1a", 0, 0, 0], ["H", "2i", 0.2069, 0.7484, 0.2969], ["H", "2i", 0.2127, 0.3475, 0.013], ["H", "2i", 0.2887, 0.3867, 0.5394], ["H", "2i", 0.3382, 0.7353, 0.0303], ["H", "2i", 0.3216, 0.3247, 0.1881], ["H", "2i", 0.3542, 0.9151, 0.5763], ["H", "2i", 0.5182, 0.9321, 0.1379], ["C", "2i", 0.0223, 0.8256, 0.654], ["C", "2i", 0.0774, 0.7252, 0.3683], ["C", "2i", 0.1596, 0.8221, 0.528], ["C", "2i", 0.1696, 0.4151, 0.7328], ["O", "2i", 0.1429, 0.9391, 0.7947], ["O", "2i", 0.2018, 0.486, 0.8799], ["O", "2i", 0.2031, 0.2786, 0.3808], ["O", "2i", 0.2536, 0.2526, 0.0732], ["O", "2i", 0.3369, 0.86, 0.1123], ["O", "2i", 0.3456, 0.465, 0.6671]], "relaxed_in": "r²SCAN+U+rVV10 (U = 2.3 eV on Co)", "starting_structure": "a measured one from the Crystallography Open Database"}, "values": {"magnetic_order": "ferromagnetic", "kind_of_order_is_decided_in_this_method": false, "net_moment_μB_per_formula_unit": 3.0, "magnetisation_T": 0.12, "site_moments_μB": {"Co": 2.63}, "list_of_orders": [{"order": "spins opposed in all of the Co–Co pairs at 5.05 Å, all at 7.16 Å and all at 9.01 Å", "energy_meV_per_magnetic_atom": -0.1}, {"order": "spins opposed in all of the Co–Co pairs at 5.05 Å, all at 7.16 Å and none at 9.01 Å", "energy_meV_per_magnetic_atom": -0.1}, {"order": "spins opposed in all of the Co–Co pairs at 5.05 Å, none at 7.16 Å and none at 9.01 Å", "energy_meV_per_magnetic_atom": -0.1}, {"order": "spins opposed in all of the Co–Co pairs at 5.05 Å, none at 7.16 Å and all at 9.01 Å", "energy_meV_per_magnetic_atom": -0.1}, {"order": "parallel spins", "energy_meV_per_magnetic_atom": 0}]}, "ground_state": {"method": "r²SCAN+U+rVV10", "program": "dft", "energy_above_hull_meV_per_atom": 120}, "notes_on_the_results": {"notes": ["By their coarse meshes of k-points, the list's energies can be several meV off.", "The lowest orders that were compared lie within 1 meV per magnetic atom of each other, so in this method the crystal would order only below about 10 K, if at all, unless other pairs of spins couple more strongly.", "Its volume ends 7% smaller than in the measured structure from which it began. The calculation leaves out thermal and zero-point expansion.", "The magnetic order is undecided, since the lowest states are too close to rank with confidence. One of them has opposed spins and no net moment, and the values are for another.", "No state is clearly lower than this one, of those found from nine collinear starts. The list's distances and energies, per Co, are from rougher runs with fewer k-points, on the structure relaxed from parallel spins. With the full k-points, and relaxed only where that promised a gain, the best other state lies 0.1 meV per Co lower. That is so slight that parallel spins are shown by convention. In the rougher runs, an opposed order at −0.1 meV per Co has a gap in r²SCAN+U+rVV10 that is 0.05 eV wider than parallel spins'. The list leaves out further states, from 0.0 up.", "The electrons with a U may settle in several states, and this is the lowest that a search found in this cell."]}}